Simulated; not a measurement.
{"formula": "La6FeNiIn2", "space_group": "I4mm", "property": "electric field gradients and quadrupole couplings", "method": {"name": "r²SCAN", "program": "our DFT code", "known_error": "In our tests on 74 crystals, 83 quadrupole couplings of various elements lay typically 10% from the measured ones, and within 25% four times in five, though small ones can be far off."}, "notes": ["The gradients are for atoms at rest. Vzz is the tensor's principal value of largest size. A coupling is the size of eQVzz/h, for the isotope's tabulated quadrupole moment Q (Stone, IAEA, INDC(NDS)-0833, 2021). A site's number counts its element's sites in the structure's order.", "Spin–orbit coupling is left out, which can move the gradients at and beside In. In our tests it moved some heavy elements' by next to nothing, and Bi's in Bi₂Se₃ by over half.", "The gradient at Ni is less sure than the known error says. In our repeats of gradients over 0.3 × 10²¹ V/m² that passed our other checks, our DFT code's and VASP's sizes differed by over a quarter at 17 of 48 sites of Ni and 12 of 44 of Ir, against 4% of all others.", "The remaining notes are on the crystal's structure and ground state.", "r²SCAN puts the magnetic metals Cr, Fe and Co too low in energy beside many of their compounds, so one that has been made can seem unstable, most of all where that element is among its competing phases."], "caution": "Some of these results are doubtful; see the notes after them.", "values": {"sites": {"La1": {"Vzz_1e21_V_per_m2": 32.3, "asymmetry": 0.0, "isotope": "139La", "quadrupole_coupling_size_MHz": 161, "highest_NQR_line_MHz": 34.4}, "La2": {"Vzz_1e21_V_per_m2": 7.35, "asymmetry": 0.0, "isotope": "139La", "quadrupole_coupling_size_MHz": 36.6, "highest_NQR_line_MHz": 7.85}, "La3": {"Vzz_1e21_V_per_m2": 17.8, "asymmetry": 0.04, "isotope": "139La", "quadrupole_coupling_size_MHz": 88.8, "highest_NQR_line_MHz": 19.0}, "Fe": {"Vzz_1e21_V_per_m2": 2.37, "asymmetry": 0.0}, "Ni": {"Vzz_1e21_V_per_m2": -2.15, "asymmetry": 0.0, "isotope": "61Ni", "quadrupole_coupling_size_MHz": 8.42, "highest_NQR_line_MHz": 4.21}, "In": {"Vzz_1e21_V_per_m2": -1.03, "asymmetry": 0.9, "Vzz_axis": "at right angles to c (towards a neighbouring La)", "isotope": "115In", "quadrupole_coupling_size_MHz": 19.3, "highest_NQR_line_MHz": 2.99}}}, "structure": {"cell": {"a": 7.527, "c": 10.649}, "sites": [["La", "2a", 0, 0, 0], ["La", "2a", 0, 0, 0.4847], ["La", "8c", 0.2474, 0.2474, 0.2397], ["Fe", "2a", 0, 0, 0.2186], ["Ni", "2a", 0, 0, 0.7421], ["In", "4b", 0, 0.5, 0.4876]], "relaxed_in": "r²SCAN", "starting_structure": "a calculated one from the Alexandria database"}, "ground_state": {"method": "r²SCAN", "program": "our DFT code", "energy_above_hull_meV_per_atom": 124, "magnetic_order": "none"}, "notes_on_the_results": {"notes": ["By Löwdin's projections, In's p orbital along the axis of Vzz holds 0.85 electrons, and the two across it 0.83 each on average. These counts move charge from anions to cations, so they compare only between sites with like neighbours, and to about 0.03 electron. In our tests an imbalance of under 0.2 electron followed the gradient poorly.", "At La1, La2, La3, Fe and Ni, a coarser mesh of k-points may change the gradient by up to a quarter, or by 0.04 × 10²¹ V/m² where it is small.", "Where the asymmetry is near 1, Vzz's sign and axis say little."]}, "run_times": {"this_property": ["Our DFT code, r²SCAN single point with electric field gradients, 2 runs (10 atoms): 22 s (600 k-points) and 35 s (11×11×11 k-mesh) on 16 vCPUs.", "Our DFT code, r²SCAN single point (10 atoms, 7×7×7 k-mesh): 55 s on 4 vCPUs (AMD EPYC).", "Together these used 19 vCPU-minutes."]}}